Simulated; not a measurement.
{"formula": "Rb2AlHF4", "space_group": "P4/mmm", "property": "Bader charges", "method": {"name": "r²SCAN, with Bader's analysis of the density", "program": "our DFT code", "known_error": "In our tests on over 100 crystals, our DFT code's and VASP's mean charges of an element differed by 0.01 e in the median, and by about 0.3 e at most, in perchlorates, where our DFT code's match a calculation with all the electrons."}, "notes": ["A Bader charge is not an oxidation state: in a salt it's usually smaller, and in an alloy it also counts how the atoms share the space.", "Our own script averages the atoms' charges, and gives any maximum of the density on a bond between two like atoms of a non-metal or metalloid to those atoms.", "The remaining notes are on the crystal's structure and ground state.", "The gap of a halide in r²SCAN is typically 25 to 35% too narrow, by our tests."], "values": {"mean_charges_e": {"Rb": 0.91, "Al": 2.57, "H": -0.79, "F": -0.9}, "mean_basin_volumes_Å3": {"Rb": 24.5, "Al": 3.4, "H": 9.8, "F": 15.7}}, "structure": {"cell": {"a": 6.259, "c": 3.618}, "sites": [["Rb", "2e", 0, 0.5, 0.5], ["Al", "1a", 0, 0, 0], ["H", "1b", 0, 0, 0.5], ["F", "4j", 0.2029, 0.2029, 0]], "relaxed_in": "r²SCAN", "starting_structure": "a calculated one, made by putting other elements into a structure from the Materials Project or the Crystallography Open Database and relaxing it with the learned potential PET-OMat"}, "ground_state": {"method": "r²SCAN", "program": "our DFT code", "energy_above_hull_meV_per_atom": 21, "magnetic_order": "none"}, "notes_on_the_results": {"notes": ["The basins leave out 12% of the cell, where the density is under 0.001 electrons per bohr³."]}, "run_times": {"this_property": ["Our DFT code, r²SCAN single point with Bader charges (8 atoms, 250 k-points): 12 s on 4 vCPUs (Intel Xeon)."]}}